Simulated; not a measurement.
{"formula": "CaNbAl11", "space_group": "C2/m", "property": "Bader charges", "method": {"name": "r²SCAN, with Bader's analysis of the density", "program": "our DFT code", "known_error": "In our tests on over 100 crystals, our DFT code's and VASP's mean charges of an element differed by 0.01 e in the median, and by about 0.3 e at most, in perchlorates, where our DFT code's match a calculation with all the electrons."}, "notes": ["Sites are numbered by element in the order of the structure's list, and are given only where an element's atoms differ by 0.05 e or more.", "A Bader charge is not an oxidation state: in a salt it's usually smaller, and in an alloy it also counts how the atoms share the space.", "Our own script averages the atoms' charges, and gives any maximum of the density on a bond between two like atoms of a non-metal or metalloid to those atoms.", "Electrons between the atoms, as in an electride, count as an atom's unless the density has a maximum there."], "values": {"mean_charges_e": {"Ca": 1.35, "Nb": -0.83, "Al": -0.05}, "charges_of_unlike_sites_e": {"Al1": 0.03, "Al2": -0.36, "Al3": -0.08, "Al4": 0.12}, "mean_basin_volumes_Å3": {"Ca": 14.1, "Nb": 22.4, "Al": 17.6}}, "structure": {"cell": {"a": 5.33, "b": 13.194, "c": 7.018, "beta": 110.93}, "sites": [["Ca", "2a", 0, 0, 0], ["Nb", "2c", 0, 0, 0.5], ["Al", "2d", 0, 0.5, 0.5], ["Al", "4e", 0.25, 0.25, 0], ["Al", "8j", 0.1163, 0.3884, 0.2195], ["Al", "8j", 0.1644, 0.1753, 0.3586]], "relaxed_in": "r²SCAN", "starting_structure": "a calculated one from the Alexandria database"}, "ground_state": {"method": "r²SCAN", "program": "our DFT code", "energy_above_hull_meV_per_atom": 70, "magnetic_order": "none"}, "run_times": {"this_property": ["Our DFT code, r²SCAN single point with Bader charges (13 atoms, 384 k-points): 27 s on 16 vCPUs (AMD EPYC)."]}}